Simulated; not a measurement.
{"formula": "CsK2Pb2Br7", "space_group": "Imm2", "property": "electric field gradients and quadrupole couplings", "method": {"name": "r²SCAN+rVV10", "program": "dft", "known_error": "In our tests on 74 crystals, 83 quadrupole couplings of various elements lay typically 10% from the measured ones, and within 25% four times in five, though small ones can be far off."}, "notes": ["The gradients are for atoms at rest. Vzz is the tensor's principal value of largest size. A coupling is the size of eQVzz/h, for the isotope's tabulated quadrupole moment Q (Stone, IAEA, INDC(NDS)-0833, 2021). A site's number counts its element's sites in the structure's order.", "Spin–orbit coupling is left out, which can move the gradients at and beside Pb. In our tests it moved some heavy elements' by next to nothing, and Bi's in Bi₂Se₃ by over half.", "We haven't compared a gradient at Pb with measurement, so the known error doesn't cover it.", "The remaining notes are on the crystal's structure and ground state.", "Without spin–orbit coupling, the gap in r²SCAN+rVV10 of a halide of Tl or Pb is typically about 10% too narrow.", "With spin–orbit coupling a gap in r²SCAN+rVV10 is usually too narrow, so it needn't be nearer the real one than the gap without."], "caution": "Some of these results are doubtful; see the notes after them.", "values": {"sites": {"Cs": {"Vzz_1e21_V_per_m2": 0.79, "asymmetry": 0.97, "isotope": "133Cs", "quadrupole_coupling_size_MHz": 0.065, "highest_NQR_line_MHz": 0.013}, "K": {"Vzz_1e21_V_per_m2": 1.27, "asymmetry": 0.15, "isotope": "39K", "quadrupole_coupling_size_MHz": 1.85, "highest_NQR_line_MHz": 0.929}, "Pb": {"Vzz_1e21_V_per_m2": -8.6, "asymmetry": 0.51}, "Br1": {"Vzz_1e21_V_per_m2": 21.3, "asymmetry": 0.02, "Vzz_axis": "along b (towards a neighbouring Pb)", "isotope": "79Br", "quadrupole_coupling_size_MHz": 159, "highest_NQR_line_MHz": 79.6}, "Br2": {"Vzz_1e21_V_per_m2": 20.9, "asymmetry": 0.14, "Vzz_axis": "along a (towards a neighbouring Pb)", "isotope": "79Br", "quadrupole_coupling_size_MHz": 156, "highest_NQR_line_MHz": 78.3}, "Br3": {"Vzz_1e21_V_per_m2": 9.02, "asymmetry": 0.05, "Vzz_axis": "along b (towards a neighbouring Pb)", "isotope": "79Br", "quadrupole_coupling_size_MHz": 67.3, "highest_NQR_line_MHz": 33.7}, "Br4": {"Vzz_1e21_V_per_m2": 21.2, "asymmetry": 0.14, "Vzz_axis": "along c (towards a neighbouring Pb)", "isotope": "79Br", "quadrupole_coupling_size_MHz": 158, "highest_NQR_line_MHz": 79.5}}}, "structure": {"cell": {"a": 6.136, "b": 24.249, "c": 6.173}, "sites": [["Cs", "2a", 0, 0, 0], ["K", "4d", 0, 0.2512, 0.4759], ["Pb", "4d", 0, 0.3816, 0.9811], ["Br", "2b", 0, 0.5, 0.9252], ["Br", "4d", 0, 0.1138, 0.4728], ["Br", "4d", 0, 0.2563, 0.9761], ["Br", "4d", 0, 0.3881, 0.4551]], "relaxed_in": "r²SCAN+rVV10", "starting_structure": "a calculated one from the Alexandria database"}, "ground_state": {"method": "r²SCAN+rVV10", "program": "dft", "energy_above_hull_meV_per_atom": 62, "magnetic_order": "none"}, "notes_on_the_results": {"notes": ["By Löwdin's projections, Br1's p orbital along the axis of Vzz holds 1.64 electrons, and the two across it 1.89 each on average; Br2's p orbital along the axis of Vzz holds 1.68 electrons, and the two across it 1.91 each on average; Br4's p orbital along the axis of Vzz holds 1.67 electrons, and the two across it 1.91 each on average. These counts move charge from anions to cations, so they compare only between sites with like neighbours, and to about 0.03 electron. In our tests such counts followed large changes of a gradient, but not always those of about 10%.", "Where the asymmetry is near 1, Vzz's sign and axis say little.", "The remaining notes are on the crystal's structure and ground state.", "The crystal's relaxation moved far from the starting structure."]}, "run_times": {"this_property": ["r²SCAN+rVV10 single point with electric field gradients (12 atoms, 120 k-points): 19 s on 16 vCPUs (Intel Xeon).", "r²SCAN+rVV10 single point (12 atoms, 120 k-points): 25 s on 16 vCPUs (Intel Xeon).", "Together these used 12 vCPU-minutes."]}}